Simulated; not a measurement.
{"step": "H2O* + Cl* → HCl* + OH*", "face": "MnP-type RhSi(011)", "about": "Part of a network of reactions for the thermal atomic layer deposition of RhSi on itself. The slab was cut from the crystal at rev-vdW-DF2's lattice (a = 5.570, b = 3.107, c = 6.393 Å), and is 7.0 Å thick, with its lowest 50% of atoms held and Si outermost. In rev-vdW-DF2 it had the lowest surface energy of 38 endings of 9 low-index faces that aren't polar, each in its smallest cell, at chemical potentials midway between those of the film's equilibria with its two neighbouring solids. In rev-vdW-DF2's tests of this slab with Cl, CO and an adatom, a finer k-mesh than the energies' moved an energy of adsorption by up to 0.02 eV (1.2%), and more held layers by 0.05 eV (3.8%), where the percentages are of those energies' mean size. The film is taken to be this form of the crystal, though it may grow in another, or be amorphous.", "method": "Plane-wave PAW DFT in our DFT code. rev-vdW-DF2 made the structures and vibrations, from starts that learned potentials proposed, and r²SCAN+rVV10, optB88-vdW and RPBE are single points on those structures. optB88-vdW is close kin to rev-vdW-DF2, so their agreement shows little, and RPBE has no dispersion, so it binds large fragments too weakly. A star marks what is adsorbed. Each fragment is alone in its cell on a clean face, where a film that grows is crowded and rough. Energies are electronic, with no zero-point energy unless they say so. The slab is Rh48Si48, with its lowest 48 atoms held, in a cell of 1.58 nm² by 22.5 Å, with a dipole correction. Its k-mesh is 2×2 shifted for structures and 2×2 shifted for energies, which are extrapolated from a Gaussian smearing of 0.2 eV. Each energy had a search for lower electronic states. rev-vdW-DF2's also tested for a magnet, and the other methods have spin only where it found one. Wavenumbers are with the slab held still, so by the reduced mass the stretch of a bond to one of its atoms is too low, by up to about half where that atom is much the lighter. Reactants and products are each at their lowest found, and apart, from runs that aren't among those timed here. Atoms count as bonded within 1.22 times the sum of their covalent radii plus 0.1 Å, and hollows of different stacking aren't told apart.", "search": "The learned potential PET-MAD began 18 scans and 40 guesses with the bonds half made, and refined the lowest, which it also tried at 24 other places. Another learned potential climbed from 32 copies of the lowest tops. DFT tried 3 of the lowest paths, and a lower one may exist. Moves between sites and conformers are taken to be faster than the step. One calculator jumped between all these structures, which is the likely cause of any warning on its trajectory's energy.", "known_errors": ["Against 15 barriers of small molecules on Ru, Rh, Ir and NiAl, derived from measurements (three are those of functionals that match molecular beams, one of them RPBE), the mean absolute error was 0.41 eV (46% of the mean size) in rev-vdW-DF2, 0.50 (55%) in r²SCAN+rVV10, 0.35 (39%) in optB88-vdW and 0.16 (18%) in RPBE. On average rev-vdW-DF2 put the 7 from the gas 0.56 eV (77%) too low, the 5 splittings on the surface 0.29 eV (31%) too low and the 3 recombinations 0.28 eV (22%) too high. In rev-vdW-DF2, 29 differences between them of over 0.2 eV (0.87 on average) were 58% off, and 86% had the right sign. So rev-vdW-DF2 missed our pass mark (0.2 eV and 25%, with differences under 50% off and 85% right in sign). RPBE met it. Trends between faces are barely tested. No measured case had a halogen, a precursor or a large ligand, or was on Mo or a silicide.", "A random 162 steps were searched again on PET-MAD alone, about three times as hard and from another seed. In rev-vdW-DF2 its top was over 0.1 eV lower (about 14% of a typical barrier) in 24, and that much higher in 11. Only 10 of the lower ones were converged saddles that lead to the products, and those were at most 0.5 eV lower.", "As a test of the program alone, VASP made r²SCAN+rVV10 single points on the same structures for 1099 steps of smaller fragments without spin. Its barriers differed from our DFT code's by a mean 0.004 eV (0.6% of their mean size), and by at most 0.03."], "outcome": "The top is a saddle that was converged on DFT's forces, with a negative curvature along its mode. DFT relaxations from its two sides gave the structures before and after it. Those could stop at 0.05 eV/Å, so either may be a shelf and no true minimum.", "top_above_the_reactants_eV": {"rev-vdW-DF2": 0.42, "r²SCAN+rVV10": 0.45, "optB88-vdW": 0.42, "RPBE": 0.57, "range": "0.15 eV, 32% of their mean size (0.03 eV without RPBE)"}, "reaction_energy_eV": {"rev-vdW-DF2": 0.45, "r²SCAN+rVV10": 0.51, "optB88-vdW": 0.4, "RPBE": 0.42, "range": "0.11 eV, 25% of their mean size (0.11 eV without RPBE)", "signs": "agree"}, "rates": {"about": "By transition-state theory, at kT/h over the highest in free energy of the top and the two sides, with no tunnelling, diffusion or count of equivalent paths. Where two fragments meet, a constant is per site, and is to be multiplied by both coverages. The adsorbate's atoms vibrate harmonically on a rigid slab, with imaginary modes and those under 50 cm⁻¹ raised to that, which understates the entropy of what is loosely bound.", "°C": [200, 300, 400], "forward": {"rev-vdW-DF2_zero_point_change_to_the_top_eV": -0.12, "rev-vdW-DF2_prefactor_over_the_top_at_300_°C_per_s": "1.1e+12", "log10_rate_constant_per_s": {"rev-vdW-DF2": [8.9, 9.4, 9.8], "r²SCAN+rVV10": [8.5, 9.1, 9.6], "optB88-vdW": [8.9, 9.5, 9.8], "RPBE": [7.3, 8.1, 8.7], "range": [1.6, 1.4, 1.1], "range_without_RPBE": [0.4, 0.4, 0.2]}}, "backward": {"rev-vdW-DF2_zero_point_change_to_the_top_eV": 0.01, "rev-vdW-DF2_prefactor_over_the_top_at_300_°C_per_s": "2.9e+11", "log10_rate_constant_per_s": {"rev-vdW-DF2": [11.7, 11.6, 11.6], "r²SCAN+rVV10": [12.0, 11.8, 11.7], "optB88-vdW": [11.2, 11.2, 11.2], "RPBE": [9.8, 10.0, 10.2], "range": [2.2, 1.8, 1.5], "range_without_RPBE": [0.8, 0.6, 0.5]}}}, "in_rev-vdW-DF2": {"apart": {"H2O*": "O to 1 Si", "Cl*": "Cl to 1 Si", "HCl*": "no bond to the slab", "OH*": "O to 1 Si"}, "along_the_path": {"before": {"eV_against_the_top_on_the_structures_mesh": -0.6, "parting_O1–H2_Å": 1.01, "forming_H2–Cl4_Å": 2.15, "bonded": "O to 1 Si; Cl to 1 Si"}, "top": {"eV_against_the_top_on_the_structures_mesh": 0.0, "parting_O1–H2_Å": 1.23, "forming_H2–Cl4_Å": 1.56, "bonded": "O to 1 Si; Cl to 1 Rh"}, "after": {"eV_against_the_top_on_the_structures_mesh": -0.05, "parting_O1–H2_Å": 1.65, "forming_H2–Cl4_Å": 1.35, "bonded": "O to 1 Si"}}, "at_the_top": {"bonds_to_the_slab_Å": {"O1–Si(s)": [1.79], "Cl4–Rh(s)": [2.68]}, "own_bonds_Å": {"O1–H2": 1.23, "O1–H3": 0.98, "H2–Cl4": 1.56}, "bader_charge_e": -0.74, "bader_charges_e": {"O1": -1.3, "H2": 0.51, "H3": 0.58, "Cl4": -0.54}, "work_function_eV": {"clean": 4.84, "with_it": 4.85}, "d_band_centre_of_the_bonded_atoms_when_clean_eV": -2.07, "largest_move_of_a_slab_atom_Å": 0.16, "wavenumbers_cm-1": "306i 48 100 136 170 434 465 657 799 1029 1346 3621", "structure_Å": "O1 0.00 0.00 1.94; H2 -0.62 1.03 2.21; H3 -0.43 -0.77 2.36; Cl4 -1.41 2.37 2.10; Si(s) -0.05 -0.03 0.16; Rh(s) -0.79 2.18 -0.50"}}, "notes": ["In r²SCAN+rVV10 the top lies below the reactants or the products, so the barrier is only the rise to the higher of those."], "notes_on_the_results": {"doubts": ["The minimum just before the top, with the reactants side by side, lies 0.16 eV below them apart, so the barrier from there is that much higher."]}, "run_times": ["a search for a fragment's poses with the learned potential PET-MAD (99 atoms): 127 s on 16 vCPUs (AMD EPYC).", "a search for a step's saddles with the learned potential PET-MAD (100 atoms): 1,654 s on 16 vCPUs (AMD EPYC).", "rev-vdW-DF2 search for a saddle and its ends in our DFT code, with the learned potential PET-MAD choosing the steps, 2 runs (100 atoms): 587 to 1,007 s each on 16 vCPUs (AMD EPYC).", "rev-vdW-DF2 relaxation of a slab in our DFT code (96 atoms): 34 s on 16 vCPUs (AMD EPYC).", "rev-vdW-DF2 single point on a slab in our DFT code, with a search for lower electronic states, 3 runs (96 to 100 atoms): 20 to 281 s each on 16 vCPUs (AMD EPYC).", "r²SCAN+rVV10 single point on a slab in our DFT code, with a search for lower electronic states, 2 runs (96 to 100 atoms): 98 to 205 s each on 16 vCPUs (AMD EPYC).", "optB88-vdW single point on a slab in our DFT code, with a search for lower electronic states, 2 runs (96 to 100 atoms): 34 to 50 s each on 16 vCPUs (AMD EPYC).", "RPBE single point on a slab in our DFT code, with a search for lower electronic states, 2 runs (96 to 100 atoms): 19 to 29 s each on 16 vCPUs (AMD EPYC).", "searches for saddles and their ends with a learned potential, and not DFT (100 atoms): 45 s on one shared H100.", "rev-vdW-DF2 force constants of an adsorbate by finite differences in our DFT code (100 atoms): 353 s on 16 vCPUs (AMD EPYC)."]}